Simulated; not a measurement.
{"formula": "ScSbO4", "space_group": "P2_1/c", "property": "relaxed structure and formation energy", "method": {"name": "r²SCAN", "program": "dft", "known_error": "On oxides and halides in our tests, it missed measured formation enthalpies by 0.07 eV per atom and volumes by 1% on average. Its competing phases and elements may have used any of our builds. Put on one zero, their energies agreed within 0.13 meV per atom in nine of ten, but about one magnetic run in fifty ended in another state."}, "notes": ["A learned potential took the relaxation's first steps, and DFT finished it. No distortion of lower symmetry was looked for, except any that an order of spins or orbitals brings, so the crystal may be unstable against one.", "The values with spin–orbit coupling rest on a further run, with no atom moved. All the others leave it out.", "The hull is built from a list of measured and predicted phases of these elements, in the same method. Most of those were relaxed by a learned potential and then loosely by DFT, which in a few left the potential's cell as it was.", "In our tests the cohesive energies of 22 transition metals missed by 0.4 eV per atom on average, and a compound carries its elements' errors in proportion.", "A label such as O1 counts that element's sites, in the structure's order.", "The formation energy is relative to hcp Sc (ferromagnetic in r²SCAN, unlike the real metal; the moments lower that metal by about 40 meV per Sc atom), rhombohedral Sb and O₂ molecules.", "The gap in r²SCAN is typically 20 to 30% too narrow, by our tests."], "values": {"formation_energy_eV_per_atom": -2.556, "energy_above_hull_meV_per_atom": 0, "cohesive_energy_eV_per_atom": 5.55, "band_gap_eV": 3.0, "gap_is_direct": true, "least_direct_gap_eV": 3.0, "density_g_per_cm3": 5.4, "volume_Å3_per_atom": 11.82, "magnetic_order": "none", "formation_energy_with_spin_orbit_eV_per_atom": -2.549, "band_gap_with_spin_orbit_eV": 3.0, "least_direct_gap_with_spin_orbit_eV": 3.0, "dimensions_of_bonding": 3, "is_polar": false, "nearest_neighbours_Å": {"Sb–O": 1.95, "Sc–O": 2.09}, "neighbours": {"Sc": "6 O (2 at 2.09, 2 at 2.10 and 2 at 2.15 Å) [ScO₆ octahedron, angles 75 to 105°]", "Sb": "6 O (2 at 1.95, 2 at 2.00 and 2 at 2.01 Å) [SbO₆ octahedron, angles 81 to 99°]", "O1": "1 Sb at 1.95 Å and 2 Sc at 2.09 and 2.10 Å", "O2": "2 Sb at 2.00 and 2.01 Å and 1 Sc at 2.15 Å"}, "shortest_distances_of_other_pairs_Å": {"Sc–Sb": 3.19, "Sc–Sc": 3.69, "Sb–Sb": 3.69}, "lowest_mixture_of_other_formulas": [{"formula": "Sc11Sb3O24", "space_group": "P1", "share_of_atoms": 0.576, "formation_energy_eV_per_atom": -3.249, "structure_is_by_analogy": true}, {"formula": "Sb2O5", "space_group": "C2/c", "share_of_atoms": 0.424, "formation_energy_eV_per_atom": -1.415}], "energy_above_that_mixture_meV_per_atom": -85}, "structure": {"cell": {"a": 5.707, "b": 4.729, "c": 5.656, "beta": 111.65}, "sites": [["Sc", "2a", 0, 0, 0], ["Sb", "2d", 0.5, 0, 0.5], ["O", "4e", 0.1703, 0.18, 0.3637], ["O", "4e", 0.3566, 0.7119, 0.6685]], "relaxed_in": "r²SCAN", "before_relaxation": {"source": "a calculated one from the Open Quantum Materials Database", "space_group": "P2_1/c", "cell": {"a": 5.726, "b": 4.736, "c": 5.673, "beta": 111.53}, "sites": [["Sc", "2a", 0, 0, 0], ["Sb", "2d", 0.5, 0, 0.5], ["O", "4e", 0.1684, 0.1806, 0.3621], ["O", "4e", 0.3548, 0.711, 0.6671]]}}, "notes_on_the_results": {"notes": ["Through its 6 O, Sc shares edges with 2 Sb, and corners with 4 Sc (Sc–O–Sc 123°) and 4 Sb. Through its 6 O, Sb shares edges with 2 Sc, and corners with 4 Sc and 4 Sb (Sb–O–Sb 133°).", "Learned potentials relaxed some other structures of this formula and put them higher, and DFT didn't calculate them. The nearest is in space group I4_1/amd, and is estimated to lie about 280 meV per atom higher.", "The relaxed crystal is itself among the listed phases, one from OQMD.", "No moments survive from a start with parallel spins.", "The band gap is direct, at Γ."]}, "run_times": {"relaxation_and_ground_state": ["The learned potential PET-MAD, first guess at the structure, which DFT may not use (12 atoms): 13 s on 4 vCPUs (Intel Xeon).", "r²SCAN single point, 3 runs (12 atoms): from 7 s (48 k-points) to 15 s (64 k-points, spin-polarised) on 4 vCPUs (AMD EPYC), summing to 34 s.", "r²SCAN relaxation (12 atoms, 64 k-points, 4 steps): 13 s on 4 vCPUs (AMD EPYC).", "r²SCAN single point with band energies (12 atoms, 64 k-points, bands at 136 k-points): 6 s on 16 vCPUs (AMD EPYC).", "r²SCAN single point with band energies (12 atoms, 64 k-points, bands at 5 k-points): 10 s on 4 vCPUs (AMD EPYC).", "r²SCAN+SOC single point with band energies (12 atoms, 48 k-points, bands at 12 k-points): 8 s on 16 vCPUs (AMD EPYC).", "Together these used 8.4 vCPU-minutes."]}}